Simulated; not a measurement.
{"formula": "La4Ti5O2S12", "space_group": "Amm2", "property": "band gap", "method": {"name": "HSE06, without phonons or spin–orbit coupling", "program": "dft", "known_error": "In our tests on seven magnetic oxides of Ti or V, HSE06's gap was 0.9 to 2.2 eV wider than the measured one."}, "notes": ["The least direct gap is taken within one spin.", "HSE06 can hold up moments and open a false gap in a compound that is really a metal, as many with one d electron or a mixed valence are.", "Coordinates of k are in the reciprocal axes of the conventional cell.", "The remaining notes are on the crystal's structure and ground state.", "r²SCAN can choose the wrong magnetic order, or give one to a crystal that really has none."], "caution": "The crystal's structure or ground state is in some doubt; see the notes after the results.", "values": {"band_gap_eV": 1.06, "gap_type": "indirect", "valence_top_at": "zone-boundary point k = (0.5, 0, 0)", "conduction_bottom_at": "zone-boundary point k = (0.5, 0, 1)", "least_direct_gap_eV": 1.19, "least_direct_gap_at": "zone-boundary point k = (0.5, 0, 0)"}, "structure": {"cell": {"a": 8.514, "b": 14.59, "c": 14.628}, "sites": [["La", "4c", 0.2592, 0, 0], ["La", "4c", 0.2667, 0, 0.4214], ["La", "8f", 0.2643, 0.2082, 0.2155], ["Ti", "2a", 0, 0, 0.2267], ["Ti", "2a", 0, 0, 0.7199], ["Ti", "4d", 0, 0.1804, 0.541], ["Ti", "4e", 0.5, 0.1016, 0.611], ["Ti", "4e", 0.5, 0.1034, 0.8152], ["Ti", "4e", 0.5, 0.2471, 0.962], ["O", "2b", 0.5, 0, 0.5235], ["O", "2b", 0.5, 0, 0.8993], ["O", "4e", 0.5, 0.1889, 0.7114], ["S", "2a", 0, 0, 0.5479], ["S", "2a", 0, 0, 0.8739], ["S", "4c", 0.27, 0, 0.2116], ["S", "4c", 0.318, 0, 0.7103], ["S", "4d", 0, 0.1276, 0.3484], ["S", "4d", 0, 0.1378, 0.087], ["S", "4d", 0, 0.1649, 0.7013], ["S", "4e", 0.5, 0.131, 0.0806], ["S", "4e", 0.5, 0.1312, 0.3448], ["S", "8f", 0.2823, 0.1708, 0.8821], ["S", "8f", 0.2851, 0.1736, 0.5375]], "relaxed_in": "r²SCAN", "starting_structure": "a calculated one from the Alexandria database"}, "ground_state": {"method": "r²SCAN", "program": "dft", "energy_above_hull_meV_per_atom": 18, "band_gap_eV": 0.16, "magnetic_order": "ferromagnetic"}, "notes_on_the_results": {"notes": ["Both edges belong to the majority spin.", "The remaining notes are on the crystal's structure and ground state.", "The crystal's relaxation moved far from the starting structure.", "The crystal's relaxation began in space group Pm with 46 atoms in the primitive cell, and ended within 0.03 Å of the higher symmetry of space group Amm2."]}, "run_times": {"this_property": ["HSE06 single point with band energies (46 atoms, 12 k-points, bands at 8 k-points, spin-polarised): 6.2 min on 32 vCPUs (Intel Xeon)."]}}